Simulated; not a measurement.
{"formula": "LiTlTc2O8", "space_group": "C2/m", "property": "band gap", "method": {"name": "HSE06, without phonons or spin–orbit coupling, but for the values that name the coupling", "program": "dft", "known_error": "In our tests on 25 oxides of early transition metals to which it gave 2 to 4 eV, HSE06 missed the measured gap, mostly an edge of absorption, by 0.4 eV on average, and was usually too wide."}, "notes": ["HSE06's band edges were sought on its k-mesh, at points where the ground state's bands lie at or near their edges, and where its own levels pointed to a narrower gap. So a place that symmetry doesn't fix is usually taken from those bands, and is only rough.", "The change that spin–orbit coupling makes to the gap is from HSE06 made self-consistent with it.", "Coordinates of k are in the reciprocal axes of the conventional cell."], "values": {"band_gap_eV": 3.76, "gap_type": "indirect", "valence_top_at": "zone-boundary point k = (1, 0, −0.5)", "conduction_bottom_at": "zone-boundary point k = (1, 0, 0)", "least_direct_gap_eV": 4.03, "least_direct_gap_at": "near k = (1.02, 0.02, −0.37)", "band_gap_with_spin_orbit_eV": 3.74, "least_direct_gap_with_spin_orbit_eV": 4.01}, "structure": {"cell": {"a": 8.779, "b": 5.864, "c": 7.832, "beta": 96.57}, "sites": [["Li", "2a", 0, 0, 0], ["Tl", "2c", 0, 0, 0.5], ["Tc", "4i", 0.3809, 0, 0.2096], ["O", "4i", 0.232, 0, 0.0504], ["O", "4i", 0.3165, 0, 0.4082], ["O", "8j", 0.0094, 0.2593, 0.8075]], "relaxed_in": "r²SCAN", "starting_structure": "a calculated one from the Alexandria database"}, "ground_state": {"method": "r²SCAN", "program": "dft", "energy_above_hull_meV_per_atom": 10, "band_gap_eV": 3.03, "band_gap_with_spin_orbit_eV": 3.01, "magnetic_order": "none"}, "run_times": {"this_property": ["HSE06 single point with band energies, 2 runs (12 atoms): 10 s (24 k-points, bands at 1 k-point) and 13 s (30 k-points, bands at 5 k-points) on 16 vCPUs (Intel Xeon).", "HSE06+SOC single point with band energies (12 atoms, 24 k-points, bands at 1 k-point): 39 s on 16 vCPUs (Intel Xeon).", "Together these used 17 vCPU-minutes."]}}